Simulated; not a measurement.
{"formula": "CaMgSn", "space_group": "P4/nmm", "property": "band gap", "method": {"name": "HSE06, without phonons or spin–orbit coupling, but for the values that name the coupling", "program": "dft", "known_error": "In our tests on 27 semiconductors to which it gave under 1 eV, HSE06 missed the measured gap by 0.2 eV on average."}, "notes": ["HSE06's band edges were sought on its k-mesh, at points where the ground state's bands lie at or near their edges, and where its own levels pointed to a narrower gap. So a place that symmetry doesn't fix is usually taken from those bands, and is only rough.", "The change that spin–orbit coupling makes to the gap is from HSE06 made self-consistent with it.", "In our tests on 16 gaps under 4 eV, HSE06 with the coupling was 0.2 eV narrower than measured on average, and it can be 1 eV narrower in an ionic crystal.", "Coordinates of k are in the reciprocal axes of the conventional cell."], "caution": "Some of these results are doubtful; see the notes after them.", "structure": {"origin_choice": 2, "cell": {"a": 4.624, "c": 7.708}, "sites": [["Ca", "2c", 0.25, 0.25, 0.3399], ["Mg", "2a", 0.75, 0.25, 0], ["Sn", "2c", 0.25, 0.25, 0.761]], "relaxed_in": "r²SCAN", "starting_structure": "a calculated one from the Alexandria database"}, "values": {"band_gap_eV": 0.15, "gap_type": "indirect", "valence_top_at": "Γ", "conduction_bottom_at": "near k = (0.43, 0.43, 0.03)", "least_direct_gap_eV": 0.28, "least_direct_gap_at": "Γ", "band_gap_with_spin_orbit_eV": 0.0}, "ground_state": {"method": "r²SCAN", "program": "dft", "energy_above_hull_meV_per_atom": 24, "band_gap_eV": 0.09, "band_gap_with_spin_orbit_eV": 0.0, "magnetic_order": "none"}, "notes_on_the_results": {"notes": ["With the coupling, any gap is under 0.05 eV.", "The remaining notes are on the crystal's structure and ground state.", "The crystal lies 24 meV per atom above another structure of this formula, a measured one (COD 1539684) in space group Pnma.", "Spin–orbit coupling takes the ground state's density of states at the Fermi level from 0.00 to 0.03 per eV per atom."]}, "run_times": {"this_property": ["HSE06 single point with band energies, 7 runs (6 atoms, 108 k-points): from 16 s to 27 s (both of those: bands at 3 k-points) on 16 vCPUs (AMD EPYC), summing to 2.3 min.", "HSE06+SOC single point with band energies (6 atoms, 108 k-points, bands at 1 k-point): 68 s on 16 vCPUs (AMD EPYC).", "Together these used 55 vCPU-minutes."]}}